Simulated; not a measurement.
{"fragment": "CH3CH(CH3)NC(CH3)N", "formula": "C5H10N2", "covered_by": "Al*, 12 in the cell, or 12.8 a nm²", "face": "NiAl(110)", "about": "Part of a network of reactions for the thermal atomic layer deposition of NiAl on itself. The slab was cut from the crystal at rev-vdW-DF2's lattice (a = 2.881 Å), and is 6.2 Å thick, with its lowest 50% of atoms held and Al and Ni outermost. In rev-vdW-DF2 it had the lowest surface energy of 8 endings of 5 low-index faces that aren't polar, each in its smallest cell, at chemical potentials midway between those of the film's equilibria with its two neighbouring solids. In rev-vdW-DF2's tests of this slab with Cl, CO and an adatom, a finer k-mesh than the energies' moved an energy of adsorption by up to 0.02 eV (1.2%), a wider cell (where the site was the same) by 0.01 eV (1.1%), and more held layers by 0.04 eV (2.9%), where the percentages are of those energies' mean size.", "method": "Plane-wave PAW DFT in our DFT code. rev-vdW-DF2 made the structures and vibrations, from starts that learned potentials proposed, and r²SCAN+rVV10, optB88-vdW and RPBE are single points on those structures. optB88-vdW is close kin to rev-vdW-DF2, so their agreement shows little. RPBE has no dispersion, so it binds large fragments too weakly, to the slab and to each other. A star marks what is adsorbed. Energies are electronic, with no zero-point energy unless they say so. PET-MAD ran with D3 dispersion. The slab is Al32Ni32, with its lowest 32 atoms held, in a cell of 0.94 nm² by 27.5 Å, with a dipole correction. Its k-mesh is 2×2 shifted for structures and 3×3 for energies, which are extrapolated from a Gaussian smearing of 0.2 eV. Each energy had a search for lower electronic states. rev-vdW-DF2's also tested for a magnet, and the other methods have spin only where it found one. In a bond or a structure the slab's atoms are marked (s) and the layer's (l), and z is from the slab's highest atom under the layer alone. Atoms count as bonded within 1.22 times the sum of their covalent radii plus 0.1 Å, and hollows of different stacking aren't told apart. Wavenumbers are with the slab held still, so by the reduced mass the stretch of a bond to one of its atoms is too low, by up to about half where that atom is much the lighter. The layer is held still too, so the stretch of a heavy atom's bond to one of its light atoms can be several times too low. The layer serves as the surface. Its atoms stay near their places in the lowest arrangement found in which all touch the slab, and none of the slab's moves by over about 1.8 Å. Each energy is taken against that layer alone. Whatever the equation names is added to the whole layer. Whether such a layer would form, or last at a process's temperature, isn't tested here.", "the_layer_alone_in_rev-vdW-DF2": {"copies_by_their_bonds": {"Al to 2 Al and 2 Ni": 8, "Al to 2 Al": 4}, "contacts_of_bonding_length_between_copies": {"Al–Al": 24}}, "known_errors": ["Against 9 binding energies of H, O and small molecules on Ru, Rh and Ir, derived from measurements, the mean absolute error was 0.33 eV (29% of the mean size) in rev-vdW-DF2, 0.49 (43%) in r²SCAN+rVV10, 0.33 (29%) in optB88-vdW and 0.29 (25%) in RPBE. In rev-vdW-DF2, all of them were too strong. RPBE's error is mostly that of NH₃ and two alkanes, which it binds too weakly or not at all. In rev-vdW-DF2, 7 differences between them of over 0.2 eV (0.61 on average) were 25% off, and 100% had the right sign. So rev-vdW-DF2 missed our pass mark (0.2 eV and 25%, with differences under 50% off and 85% right in sign). Trends between faces are barely tested. No measured case had a halogen, a precursor or a large ligand, or was on Mo or a compound.", "That check is of clean faces. Among spectators only two values were checked, water's binding among O on Ru and CO's barrier to burning among O on Rh (with 0.44 of a layer, against the measured 0.5), and the mean absolute error was 0.18 eV (20% of the mean size) in rev-vdW-DF2, 0.33 (37%) in r²SCAN+rVV10, 0.18 (21%) in optB88-vdW and 0.27 (30%) in RPBE. These are too few for a pass.", "A lower arrangement may exist. A fragment that is no step's reactant has seldom had such a start.", "Of 161 random states and tops on covered faces, a search twice as long from another seed found one lower by over 0.1 eV for 29 (18%), by 1.12 eV at most, and only a higher one for 25. It found one for 1 of the 2 that had none.", "In 14 random cases with no spin in the narrower cells, VASP's r²SCAN+rVV10 gave the saddles' heights over their two ends within 0.008 eV of this program's on average (1.0% of their mean size), and 0.04 eV at worst."], "search": "The learned potential PET-MAD relaxed 112 starts, and then 96 changes to the lowest. Another learned potential relaxed the lowest again, with more starts. DFT relaxed 5 of the proposed structures.", "reaction": "5 CH4(g) + 2 NH3(g) → CH3CH(CH3)NC(CH3)N* + 8 H2(g)", "its_energy_eV": {"covered": {"rev-vdW-DF2": 2.63, "r²SCAN+rVV10": 3.26, "optB88-vdW": 2.35, "RPBE": 4.61, "range": "2.26 eV, 70% of their mean size (0.91 eV without RPBE)", "signs": "agree"}, "clean": {"rev-vdW-DF2": 3.46, "r²SCAN+rVV10": 4.0, "optB88-vdW": 3.25, "RPBE": 5.77}}, "rise_from_the_clean_face_eV": {"rev-vdW-DF2": -0.84, "r²SCAN+rVV10": -0.74, "optB88-vdW": -0.9, "RPBE": -1.17, "range": "0.43 eV, 47% of their mean size (0.16 eV without RPBE)", "signs": "agree"}, "in_rev-vdW-DF2": {"bonded": "C to 1 Al; N to 3 Al; N to 1 Al", "bonded_on_the_clean_face": "N to 1 Al and 2 Ni; N to 1 Al", "bonds_to_the_slab_Å": {"C5–Al(l)": [2.4], "N6–Al(l)": [1.98, 1.98, 2.02], "N7–Al(l)": [1.95]}, "own_bonds_Å": {"C1–C5": 1.49, "C5–N6": 1.4, "C5–N7": 1.31, "N7–C8": 1.46, "C8–C10": 1.53, "C8–C14": 1.53}, "bader_charge_e": -1.79, "bader_charges_e": {"C1": 0.0, "C5": 0.94, "N6": -1.89, "N7": -1.37, "C8": 0.37, "C10": 0.03, "C14": 0.02}, "work_function_eV": {"the_layer_alone": 4.4, "with_it": 3.16}, "structure_Å": "C1 0.00 0.00 5.20; H2 -0.06 -0.11 6.29; H3 1.06 -0.01 4.88; H4 -0.40 0.99 4.91; C5 -0.74 -1.06 4.46; N6 -0.74 -1.10 3.07; N7 -1.45 -2.03 4.98; C8 -1.74 -2.26 6.39; H9 -0.87 -1.94 6.99; C10 -1.97 -3.76 6.60; H11 -1.08 -4.34 6.29; H12 -2.18 -3.97 7.65; H13 -2.83 -4.10 6.00; C14 -2.97 -1.44 6.80; H15 -3.84 -1.73 6.19; H16 -3.21 -1.61 7.86; H17 -2.79 -0.36 6.64; Al(l) -1.91 -2.74 3.21; Al(l) 0.83 -1.77 2.06; Al(l) -1.90 0.15 2.05"}, "doubts": ["Some of these results are doubtful; see the notes after them."], "notes_on_the_results": {"doubts": ["CH3CH(CH3)NC(CH3)N* moves an atom of the slab or the layer by 1.01 Å, so it doesn't simply lie on the face as that was cut."]}, "run_times": ["a search for a fragment's layers with the learned potential PET-MAD (84 atoms): 852 s on 16 vCPUs (AMD EPYC).", "anneals by molecular dynamics, and relaxations with a learned potential, and not DFT (76 atoms): 113 s on one shared H100.", "relaxations with a learned potential, and not DFT, 2 runs (76 to 93 atoms): 1 to 27 s each on one shared H100.", "rev-vdW-DF2 relaxation of a slab in our DFT code, 10 runs (76 to 93 atoms): 21 to 257 s each on 16 vCPUs (AMD EPYC, Intel Xeon).", "rev-vdW-DF2 single point on a slab in our DFT code, with a search for lower electronic states, 5 runs (76 to 93 atoms): 25 to 753 s each on 16 vCPUs (AMD EPYC, Intel Xeon).", "a search for a fragment's poses with the learned potential PET-MAD (93 atoms): 805 s on 16 vCPUs (AMD EPYC).", "r²SCAN+rVV10 single point on a slab in our DFT code, with a search for lower electronic states, 2 runs (76 to 93 atoms): 122 to 127 s each on 16 vCPUs (AMD EPYC, Intel Xeon).", "optB88-vdW single point on a slab in our DFT code, with a search for lower electronic states, 2 runs (76 to 93 atoms): 31 to 91 s each on 16 vCPUs (AMD EPYC, Intel Xeon).", "RPBE single point on a slab in our DFT code, with a search for lower electronic states, 2 runs (76 to 93 atoms): 27 to 67 s each on 16 vCPUs (AMD EPYC, Intel Xeon).", "rev-vdW-DF2 force constants of an adsorbate by finite differences in our DFT code, 3 runs (93 atoms): 428 to 580 s each on 16 vCPUs (AMD EPYC, Intel Xeon)."]}